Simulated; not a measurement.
{"formula": "CsTl2AsCl6", "space_group": "R-3", "property": "refractive index and optical absorption", "method": {"name": "r²SCAN+rVV10 by independent particles, moved to HSE06's gap, without excitons, local fields, phonons or spin–orbit coupling", "program": "dft", "known_error": "In our tests on 54 crystals with direct gaps over 1.2 eV, it missed the refractive index measured below the gap by 3% on average, while Abbe numbers were about a quarter too high, and absorption near the edge was often only half the measured."}, "notes": ["The onsets share the error of HSE06's gap. In our tests on ten halides of Tl or Pb, HSE06 without spin–orbit coupling missed the measured gap by 0.3 eV on average, either way.", "In our tests on five halides of Tl or Pb, HSE06's gap with the coupling was 0.4 to 1.0 eV narrower than the measured one.", "Coordinates of k are in the reciprocal axes of the conventional cell.", "The remaining notes are on the crystal's structure and ground state.", "Without spin–orbit coupling, the gap in r²SCAN+rVV10 of a halide of Tl or Pb is typically about 10% too narrow.", "With spin–orbit coupling a gap in r²SCAN+rVV10 is usually too narrow, so it needn't be nearer the real one than the gap without."], "caution": "Some of these results are doubtful; see the notes after them.", "values": {"refractive_index_at_long_wavelengths": 1.97, "electronic_permittivity": 3.87, "refractive_index_at_589_nm": 2.04, "birefringence_at_long_wavelengths": 0.004, "birefringence_at_589_nm": 0.006, "abbe_number": 18, "onset_of_direct_absorption_at_1_per_μm_eV": 4.41, "onset_above_band_gap_eV": 0.18, "onset_of_direct_absorption_at_10_per_μm_eV": 4.44, "direct_absorption_at_589_nm_per_μm": 0, "efficiency_of_an_ideal_solar_cell_0.5_μm_thick_by_direct_absorption_percent": 0.0}, "structure": {"cell": {"a": 8.219, "c": 16.764}, "sites": [["Cs", "3a", 0, 0, 0], ["Tl", "6c", 0, 0, 0.2697], ["As", "3b", 0, 0, 0.5], ["Cl", "18f", 0.0153, 0.2548, 0.5866]], "relaxed_in": "r²SCAN+rVV10", "starting_structure": "a calculated one from the Alexandria database"}, "ground_state": {"method": "r²SCAN+rVV10", "program": "dft", "energy_above_hull_meV_per_atom": 87, "magnetic_order": "none"}, "notes_on_the_results": {"notes": ["Every transition is moved up by 0.63 eV, which makes the least direct gap 4.41 eV, as in HSE06. The band gap in HSE06 is 4.23 eV, and without phonons nothing is absorbed between the two.", "The transition across r²SCAN+rVV10's least direct gap, at the zone-boundary point k = (0.5, 0, 0.5), is allowed: its Kane energy 2|p|²/m is 1.42 eV, as a mean over polarisations (1.2 across c and 1.9 along c). Another strong transition lies only 0.04 eV higher, and isn't counted.", "Up to 11 eV, the mean ε₂, smoothed by 0.1 eV, has peaks of 6.1 at 4.6 eV, 2.3 at 5.3 eV and 10 at 6.5 eV.", "Spin–orbit coupling, which is left out, narrows the least direct gap by 0.16 eV, and may move the onsets by as much.", "The remaining notes are on the crystal's structure and ground state.", "The crystal's relaxation began in space group R3 with 10 atoms in the primitive cell, and ended within 0.03 Å of the higher symmetry of space group R-3."]}, "run_times": {"this_property": ["HSE06 single point with band energies (10 atoms, 3×3×3 k-mesh, bands at 3 k-points): 24 s on 16 vCPUs (Intel Xeon).", "r²SCAN+rVV10 single point with independent-particle optics (10 atoms, 4×4×4 k-mesh, 103 bands, k·p interpolation between the k-points): 42 s on 4 vCPUs (Intel Xeon).", "r²SCAN+rVV10 single point with independent-particle optics (10 atoms, 4×4×4 k-mesh, 1 k-point for the optics, 28 empty bands): 32 s on 4 vCPUs (Intel Xeon).", "Together these used 11 vCPU-minutes."]}}